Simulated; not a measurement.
{"formula": "RhAsSe", "space_group": "Pca2_1", "property": "effective masses", "method": {"name": "r²SCAN without spin–orbit coupling or phonons, as the bare bands' conductivity masses, averaged over each edge's carriers at 300 K", "program": "The DFT code and BoltzTraP2 26.3.1", "known_error": "We have no test on the edges of a gap that may lie between d levels, whose masses depend strongly on the functional."}, "notes": ["A carrier's mass is the harmonic mean over directions.", "The distance to the next band is the least at one k-point, among the states within 0.1 eV of the edge.", "Coordinates of k are in the reciprocal axes of the conventional cell."], "structure": {"cell": {"a": 5.966, "b": 5.99, "c": 5.955}, "sites": [["Rh", "4a", 0.0066, 0.2428, 0], ["As", "4a", 0.1185, 0.1271, 0.3788], ["Se", "4a", 0.1166, 0.6361, 0.1133]], "relaxed_in": "r²SCAN", "starting_structure": "a calculated one from the Open Quantum Materials Database"}, "values": {"electron_mass_mₑ": 0.47, "electron_masses_by_direction_mₑ": {"along c": 0.36, "along a": 0.47, "along b": 0.66}, "electron_density_of_states_mass_mₑ": 1.2, "effective_density_of_conduction_states_at_300_K_per_cm3": 3.2e+19, "conduction_bottom_at": "near k = (0.43, 0.5, 0.42)", "distance_to_the_next_conduction_band_eV": 0.0, "hole_mass_mₑ": 0.46, "hole_masses_by_direction_mₑ": {"along b": 0.43, "along a": 0.44, "along c": 0.52}, "hole_density_of_states_mass_mₑ": 1.9, "effective_density_of_valence_states_at_300_K_per_cm3": 6.3e+19, "valence_top_at": "near k = (0.4, 0.4, 0)", "distance_to_the_next_valence_band_eV": 0.12}, "ground_state": {"method": "r²SCAN", "program": "dft", "energy_above_hull_meV_per_atom": 0, "magnetic_order": "none"}, "notes_on_the_results": {"notes": ["The remaining notes are on the crystal's structure and ground state.", "At its size, the gap in r²SCAN is typically 20 to 40% too narrow, by our tests, and can be under half the real one."]}, "run_times": {"this_property": ["r²SCAN single point with band energies, 2 runs (12 atoms, 54 k-points): 14 s (bands at 1 k-point) and 30 s (bands at 54 k-points) on 4 vCPUs (AMD EPYC).", "r²SCAN single point with band energies, 5 runs (12 atoms, 54 k-points): from 25 s (bands at 247 k-points) to 33 s (bands at 279 k-points) on 16 vCPUs (AMD EPYC), summing to 2.5 min.", "BoltzTraP2, band interpolation and Boltzmann transport (12 atoms, 8 bands, 780 irreducible k-points): 34 s on 4 vCPUs (AMD EPYC).", "Together these used 44 vCPU-minutes."]}}